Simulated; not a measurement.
{"formula": "K2Hg3Sn2S8", "space_group": "Aea2", "property": "refractive index and optical absorption", "method": {"name": "r²SCAN+rVV10 by independent particles, moved to HSE06's gap, without excitons, local fields, phonons or spin–orbit coupling", "program": "dft", "known_error": "In our tests on 54 crystals with direct gaps over 1.2 eV, it missed the refractive index measured below the gap by 3% on average, while Abbe numbers were about a quarter too high, and absorption near the edge was often only half the measured."}, "notes": ["If p, d or f levels of Hg form a band edge, spin–orbit coupling mixes them, which can brighten a weak or forbidden transition, though not one that parity forbids, and can shrink the spread between polarisations.", "The onsets share the error of HSE06's gap. In our tests on 150 semiconductors to which it gave 1 to 4 eV, HSE06 missed the measured gap by 0.3 eV on average, and was up to about 1 eV too narrow in ionic ones.", "The remaining notes are on the crystal's structure and ground state.", "The gap in r²SCAN+rVV10 is typically 20 to 30% too narrow, by our tests."], "caution": "Some of these results are doubtful; see the notes after them.", "structure": {"cell": {"a": 19.596, "b": 9.959, "c": 8.32}, "sites": [["K", "8b", 0.1203, 0.213, 0], ["Hg", "4a", 0, 0, 0.3497], ["Hg", "8b", 0.2448, 0.4648, 0.1837], ["Sn", "8b", 0.1315, 0.2188, 0.5017], ["S", "8b", 0.0275, 0.2308, 0.3432], ["S", "8b", 0.124, 0.0163, 0.6608], ["S", "8b", 0.1331, 0.4212, 0.6614], ["S", "8b", 0.2308, 0.2158, 0.343]], "relaxed_in": "r²SCAN+rVV10", "starting_structure": "a measured one from the Crystallography Open Database"}, "values": {"refractive_index_at_long_wavelengths": 2.31, "electronic_permittivity": 5.32, "refractive_index_at_589_nm": 2.45, "refractive_index_at_589_nm_by_polarisation": {"along a": 2.53, "along b": 2.54, "along c": 2.25}, "birefringence_at_long_wavelengths": 0.252, "birefringence_at_589_nm": 0.289, "abbe_number": null, "onset_of_direct_absorption_at_1_per_μm_eV": 3.05, "onset_above_band_gap_eV": 0.91, "onset_of_direct_absorption_at_10_per_μm_eV": 3.47, "direct_absorption_at_589_nm_per_μm": 0, "efficiency_of_an_ideal_solar_cell_0.5_μm_thick_by_direct_absorption_percent": 3.1}, "measured": ["The measured optical gap is 2.4 eV, at an unstated temperature, taken here to be of the form with space group Aea2 (quoted by Reshak and Azam, Optical Materials, 2014).", "A measured optical gap includes the effect of vibrations, which usually narrow it, by as much as 1 eV in the widest gaps. The exciton's binding lowers it too, and only some calculations include that. It can lie above a calculated one where the gap is indirect or forbidden, or where it is read from a Tauc plot, which depends on the kind of transition that is assumed."], "ground_state": {"method": "r²SCAN+rVV10", "program": "dft", "energy_above_hull_meV_per_atom": 1, "magnetic_order": "none"}, "notes_on_the_results": {"notes": ["Every transition is moved up by 0.66 eV, which makes the least direct gap 2.89 eV, as in HSE06. The band gap in HSE06 is 2.14 eV, and without phonons nothing is absorbed between the two.", "The transition across r²SCAN+rVV10's least direct gap, at Γ, is weak: its Kane energy 2|p|²/m is 0.77 eV, as a mean over polarisations (0.00 along a, 0.03 along b and 2.3 along c). That is summed over the 3 transitions within about 0.03 eV of the lowest. The first transition at that point whose mean Kane energy is 1 eV or more lies 0.21 eV higher.", "Some polarisation reaches 1 per μm at 2.91 eV, and at 3.24 eV all of them do, a spread of 0.33 eV. By axis, it is first reached at 3.24 eV along a, 3.10 eV along b and 2.91 eV along c.", "Up to 10 eV, the mean ε₂, smoothed by 0.1 eV, has a peak of 8.0 at 6.3 eV.", "The mean index rises by 0.1253 from 656 to 486 nm, for an Abbe number of 11.5, which doesn't count, since with phonons the crystal would absorb some of that light across its indirect gap.", "Sunlight (AM1.5G) offers 11.6 mA/cm² above the band gap of 2.14 eV, of which a film 500 nm thick on a mirror, with no reflection at its front, absorbs 1.9 by direct transitions. With only the radiative loss of a perfect absorber with that gap, a film's efficiency would be 3.1%. With so indirect a gap a real film also absorbs with a phonon's help, as silicon does, and could be far more efficient."]}, "run_times": {"this_property": ["HSE06 single point with band energies (30 atoms, 16 k-points, bands at 4 k-points): 1.8 min on 32 vCPUs (Intel Xeon).", "r²SCAN+rVV10 single point with independent-particle optics, 2 runs (30 atoms, 24 k-points): 27 s (1 k-point for the optics, 54 empty bands) and 27 min (145 empty bands, k·p interpolation between the k-points) on 16 vCPUs.", "Together these used 8.3 vCPU-hours."]}}